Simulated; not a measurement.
{"material": "amorphous Hf₀.₉P₀.₁O₂.₀₅ on SiGe₃", "family": "amorphous insulators on silicon, germanium and other cubic channels", "design": {"channel": "SiGe3", "host": "Hf", "guest": "P", "share": 0.1, "nitrogen": 0}, "what": "one periodic stack of amorphous Hf₀.₉P₀.₁O₂.₀₅ and SiGe₃(001), with two interfaces", "formula": "Hf36Ge64O98P4Si24", "method": "A stack is periodic, with two abrupt interfaces on SiGe₃(001), and has no native oxide, interlayer, hydrogen or fixed charge. The insulator has just enough extra anions to take the electrons of the faces' cut bonds. The channel is an unstrained, ordered cell of eight atoms, and not a random alloy. The insulator was melted and quenched between the faces by the learned potential PET-MAD, with every mass set to 25 u, under restraints that keep the channel whole, its back bonds free of anions, the anions apart and the film unpolarised. Then r²SCAN relaxed it for up to about eight steps at one k-point, with the channel's inner planes held, and lined up the two sides by the potentials at their atoms. The insulator's edges are medians over 6 cells of the glass alone, which PET-MAD quenched and r²SCAN relaxed. They are from PBE0 with 1/ε∞ of exact exchange, in one snapshot of PET-MAD's zero-point and 300 K vibrations. The channel's edges are HSE06's at r²SCAN's lattice, with the valence edge raised as spin–orbit coupling raises r²SCAN's. The code is our DFT code, but for the channel's lattice and spin–orbit shift and the glass's ε∞, which are VASP's.", "check_against_measurements": {"summary": "This method failed its check, against internal photoemission from one group on 12 channels and photoemission from seven groups on silicon. Between channels, a change in the insulator's conduction edge over the channel's valence edge was 0.68 eV off (root mean square), where 0.5 was allowed and predicting no change gives 0.70. A change of insulator was 0.69 eV off for electrons, against 0.64, and 0.87 for holes, against 0.92. Without silica, both were about twice as far off as predicting no change. Against internal photoemission, the conduction edges of insulators other than silica lay 0.5 eV too low on silicon, on average, and 0.5 eV too high on germanium. Barriers for holes were 0.7 eV too high on average, and Al₂O₃'s and HfO₂'s on silicon 0.9 to 2.3 eV too high. Nine of the alloy channels weren't compared, SiGe among them. The channel's gap, which the barrier for electrons subtracts, is unchecked, as are the density, the permittivity and the bonds.", "properties": {}}, "caveats": ["The potential feels no long-range field, and it sets where the ions near the interface end up, and so the interface's dipole. Melting eight pairs again in r²SCAN moved their mean barriers by up to 0.7 eV, and the standard errors leave that out.", "A stack has a gap if r²SCAN gives it over 0.3 eV at its one k-point. The others are averaged in, and the mean is unsound if they are the majority.", "By our own rule, a cell is partly crystallised if its cations' strongest Bragg peak is over half a perfect crystal's. Glassy ones have 0.15 to 0.4 of it, and some lie between.", "The hybrid's gaps of these glasses can miss those of real films by about 2 eV either way. Silica's is 9.9 eV against a measured 8.9 (Afanas'ev and Stesmans, 2000)."], "this_stack": {"electron_barrier_ev": 1.975, "hole_barrier_ev": 3.605, "r2scan_gap_at_one_k_point_ev": 1.002}, "mean_of_all_stacks": {"electron_barrier_ev": 2.547, "hole_barrier_ev": 3.034, "percent_with_a_gap": 100.0}, "partly_crystallised": false, "strongest_bragg_peak_of_the_cations": 0.204, "mean_atom_of_the_channel_faces": {"bonds_to_insulator_anions": 2.125, "bonds_to_insulator_cations": 0.0, "bonds_along_the_face": 0.0, "share_with_under_four_bonds": 0.0}, "largest_force_left_ev_angstrom": 0.134, "quench_ps": 13.8, "structure_from_learned_potential": {"lattice_angstrom": [[11.229, 0.0, 0.0], [0.0, 11.229, 0.0], [0.0, 0.0, 31.688]], "sites_fractional": [["Ge", 0.9928, 0.9776, 0.4409], ["Ge", 0.2747, 0.256, 0.4403], ["Ge", 0.9557, 0.4867, 0.436], ["Ge", 0.2606, 0.7544, 0.4331], ["Ge", 0.4862, 0.9654, 0.4508], ["Ge", 0.7512, 0.2752, 0.4441], ["Ge", 0.4896, 0.4614, 0.4384], ["Ge", 0.7668, 0.8099, 0.4595], ["Ge", 0.3819, 0.1087, 0.3998], ["Ge", 0.3758, 0.6077, 0.3962], ["Ge", 0.8651, 0.122, 0.4033], ["Ge", 0.8468, 0.6362, 0.396], ["Si", 0.1199, 0.3745, 0.4014], ["Si", 0.1259, 0.8761, 0.3935], ["Si", 0.6294, 0.371, 0.3919], ["Si", 0.6347, 0.8721, 0.4029], ["Si", 0.2511, 0.9992, 0.3538], ["Si", 0.2421, 0.4911, 0.3547], ["Si", 0.7462, 0.9984, 0.3568], ["Si", 0.747, 0.4996, 0.3516], ["Ge", 0.9988, 0.2455, 0.3574], ["Ge", 0.9963, 0.7448, 0.3543], ["Ge", 0.499, 0.243, 0.3542], ["Ge", 0.5055, 0.7481, 0.3571], ["Ge", 0.1264, 0.1236, 0.3101], ["Ge", 0.3736, 0.3764, 0.3101], ["Ge", 0.1264, 0.6236, 0.3101], ["Ge", 0.3736, 0.8764, 0.3101], ["Ge", 0.6264, 0.1236, 0.3101], ["Ge", 0.8736, 0.3764, 0.3101], ["Ge", 0.6264, 0.6236, 0.3101], ["Ge", 0.8736, 0.8764, 0.3101], ["Ge", 0.0014, 0.9986, 0.2648], ["Ge", 0.2486, 0.2514, 0.2648], ["Ge", 0.0014, 0.4986, 0.2648], ["Ge", 0.2486, 0.7514, 0.2648], ["Ge", 0.5014, 0.9986, 0.2648], ["Ge", 0.7486, 0.2514, 0.2648], ["Ge", 0.5014, 0.4986, 0.2648], ["Ge", 0.7486, 0.7514, 0.2648], ["Ge", 0.3736, 0.1236, 0.2205], ["Ge", 0.3736, 0.6236, 0.2205], ["Ge", 0.8736, 0.1236, 0.2205], ["Ge", 0.8736, 0.6236, 0.2205], ["Si", 0.1264, 0.3764, 0.2205], ["Si", 0.1264, 0.8764, 0.2205], ["Si", 0.6264, 0.3764, 0.2205], ["Si", 0.6264, 0.8764, 0.2205], ["Si", 0.2486, 0.9986, 0.1772], ["Si", 0.2486, 0.4986, 0.1772], ["Si", 0.7486, 0.9986, 0.1772], ["Si", 0.7486, 0.4986, 0.1772], ["Ge", 0.0014, 0.2514, 0.1772], ["Ge", 0.0014, 0.7514, 0.1772], ["Ge", 0.5014, 0.2514, 0.1772], ["Ge", 0.5014, 0.7514, 0.1772], ["Ge", 0.1264, 0.1236, 0.1329], ["Ge", 0.3736, 0.3764, 0.1329], ["Ge", 0.1264, 0.6236, 0.1329], ["Ge", 0.3736, 0.8764, 0.1329], ["Ge", 0.6264, 0.1236, 0.1329], ["Ge", 0.8736, 0.3764, 0.1329], ["Ge", 0.6264, 0.6236, 0.1329], ["Ge", 0.8736, 0.8764, 0.1329], ["Ge", 0.9971, 0.0084, 0.0884], ["Ge", 0.2455, 0.2556, 0.0854], ["Ge", 0.007, 0.4986, 0.0852], ["Ge", 0.2498, 0.744, 0.0873], ["Ge", 0.5088, 0.9968, 0.0885], ["Ge", 0.7458, 0.2548, 0.0857], ["Ge", 0.4982, 0.505, 0.0845], ["Ge", 0.7484, 0.7503, 0.0855], ["Ge", 0.3804, 0.1211, 0.0473], ["Ge", 0.3616, 0.6173, 0.0362], ["Ge", 0.8742, 0.1322, 0.0409], ["Ge", 0.8805, 0.6275, 0.0411], ["Si", 0.1392, 0.3907, 0.0373], ["Si", 0.1282, 0.8828, 0.0503], ["Si", 0.631, 0.3879, 0.0401], ["Si", 0.6314, 0.8833, 0.041], ["Si", 0.2709, 0.9784, 0.0089], ["Si", 0.2795, 0.4761, 0.9774], ["Si", 0.7712, 0.9915, 0.9971], ["Si", 0.7808, 0.4886, 0.9961], ["Ge", 0.9917, 0.2763, 0.9961], ["Ge", 0.9864, 0.7925, 0.0033], ["Ge", 0.4863, 0.2649, 0.0015], ["Ge", 0.4774, 0.7783, 0.0004], ["Hf", 0.4002, 0.4331, 0.7523], ["Hf", 0.2336, 0.3046, 0.5602], ["O", 0.1729, 0.0544, 0.7675], ["Hf", 0.8263, 0.9693, 0.8247], ["Hf", 0.1686, 0.2711, 0.7418], ["O", 0.7807, 0.0977, 0.864], ["O", 0.7264, 0.6811, 0.7217], ["O", 0.5444, 0.3917, 0.7863], ["O", 0.9908, 0.7094, 0.7232], ["O", 0.7361, 0.3284, 0.8971], ["O", 0.1768, 0.4839, 0.941], ["O", 0.0187, 0.5706, 0.4767], ["O", 0.7181, 0.0645, 0.9576], ["O", 0.5185, 0.2621, 0.8617], ["O", 0.631, 0.9957, 0.8063], ["Hf", 0.6186, 0.8855, 0.5479], ["Hf", 0.4852, 0.944, 0.8389], ["O", 0.6431, 0.2618, 0.5801], ["P", 0.4976, 0.5787, 0.661], ["P", 0.416, 0.1849, 0.6967], ["P", 0.1658, 0.0728, 0.5142], ["O", 0.4886, 0.9645, 0.5075], ["O", 0.8101, 0.9618, 0.7536], ["O", 0.8692, 0.432, 0.7209], ["O", 0.2926, 0.6401, 0.8791], ["O", 0.771, 0.5643, 0.861], ["O", 0.6591, 0.6368, 0.8015], ["O", 0.2357, 0.4205, 0.7239], ["O", 0.0273, 0.611, 0.6527], ["O", 0.3985, 0.2667, 0.5521], ["Hf", 0.3523, 0.811, 0.5268], ["O", 0.3804, 0.8883, 0.6856], ["O", 0.3264, 0.2011, 0.9073], ["O", 0.8387, 0.7471, 0.6554], ["O", 0.4591, 0.0913, 0.7308], ["O", 0.9578, 0.095, 0.8052], ["O", 0.2078, 0.7567, 0.6427], ["Hf", 0.3204, 0.2194, 0.8411], ["Hf", 0.0012, 0.0086, 0.7367], ["O", 0.0009, 0.1857, 0.7156], ["Hf", 0.703, 0.4215, 0.606], ["O", 0.4736, 0.1524, 0.6538], ["O", 0.3366, 0.0397, 0.8301], ["O", 0.0068, 0.8873, 0.7867], ["Hf", 0.8457, 0.4551, 0.9076], ["O", 0.0539, 0.3281, 0.7848], ["O", 0.6586, 0.0069, 0.59], ["O", 0.9618, 0.9198, 0.8651], ["Hf", 0.1166, 0.9997, 0.8296], ["O", 0.2294, 0.7123, 0.4864], ["O", 0.369, 0.5883, 0.6434], ["Hf", 0.1683, 0.1335, 0.9223], ["O", 0.2639, 0.6734, 0.5638], ["O", 0.798, 0.338, 0.8162], ["O", 0.1402, 0.1448, 0.5546], ["O", 0.2401, 0.1658, 0.4878], ["Hf", 0.8412, 0.2694, 0.7064], ["O", 0.2204, 0.7687, 0.7596], ["O", 0.9228, 0.9415, 0.684], ["Hf", 0.8695, 0.5925, 0.6963], ["O", 0.5606, 0.4838, 0.4878], ["O", 0.4614, 0.7727, 0.8558], ["O", 0.3738, 0.8483, 0.4565], ["Hf", 0.5475, 0.3256, 0.5285], ["Hf", 0.4279, 0.3594, 0.9122], ["Hf", 0.1751, 0.5856, 0.6164], ["O", 0.6554, 0.243, 0.4866], ["O", 0.3485, 0.3403, 0.9781], ["O", 0.4242, 0.8411, 0.7802], ["Hf", 0.0561, 0.7139, 0.7824], ["O", 0.5449, 0.0193, 0.8898], ["Hf", 0.1526, 0.5156, 0.8759], ["O", 0.027, 0.6412, 0.8838], ["O", 0.3969, 0.3432, 0.4612], ["O", 0.2331, 0.9582, 0.5225], ["O", 0.721, 0.199, 0.7419], ["O", 0.7252, 0.9097, 0.5002], ["O", 0.0295, 0.2223, 0.9453], ["O", 0.9216, 0.8431, 0.4557], ["Hf", 0.5604, 0.7041, 0.7534], ["O", 0.6035, 0.8652, 0.7304], ["O", 0.4166, 0.599, 0.7823], ["O", 0.7908, 0.519, 0.5607], ["Hf", 0.9538, 0.2713, 0.8289], ["P", 0.7764, 0.6632, 0.8261], ["Hf", 0.3127, 0.71, 0.8158], ["Hf", 0.6346, 0.0468, 0.7449], ["O", 0.1341, 0.9223, 0.703], ["O", 0.0662, 0.7785, 0.9564], ["O", 0.4597, 0.3094, 0.7082], ["O", 0.4252, 0.8693, 0.5831], ["O", 0.997, 0.3973, 0.8753], ["O", 0.8701, 0.8921, 0.9843], ["O", 0.4901, 0.5722, 0.7105], ["Hf", 0.6546, 0.6066, 0.528], ["O", 0.7457, 0.6648, 0.4785], ["O", 0.0486, 0.0466, 0.4901], ["O", 0.8145, 0.5277, 0.6396], ["O", 0.3629, 0.8863, 0.9866], ["O", 0.571, 0.4736, 0.5647], ["O", 0.2963, 0.391, 0.8657], ["Hf", 0.6365, 0.3904, 0.837], ["O", 0.0402, 0.5823, 0.5711], ["O", 0.7262, 0.7408, 0.5681], ["O", 0.5351, 0.4926, 0.8807], ["O", 0.5173, 0.7303, 0.5249], ["Hf", 0.6405, 0.1344, 0.6296], ["Hf", 0.1401, 0.5828, 0.5193], ["Hf", 0.2893, 0.9227, 0.737], ["O", 0.1623, 0.9753, 0.8952], ["O", 0.8823, 0.3917, 0.9748], ["Hf", 0.036, 0.8039, 0.6614], ["O", 0.208, 0.4123, 0.6076], ["O", 0.6865, 0.023, 0.6794], ["O", 0.5464, 0.7035, 0.65], ["Hf", 0.8797, 0.6623, 0.5968], ["O", 0.5712, 0.4735, 0.6473], ["O", 0.889, 0.6452, 0.7999], ["Hf", 0.4617, 0.6453, 0.9027], ["Hf", 0.0702, 0.8088, 0.8958], ["O", 0.544, 0.2531, 0.9479], ["O", 0.3138, 0.2846, 0.7821], ["O", 0.2805, 0.174, 0.6967], ["Hf", 0.3805, 0.7893, 0.636], ["O", 0.8632, 0.3771, 0.4616], ["O", 0.9921, 0.8023, 0.6012], ["O", 0.7478, 0.5482, 0.9509], ["O", 0.7682, 0.7925, 0.841], ["O", 0.1404, 0.1768, 0.853], ["Hf", 0.6558, 0.1451, 0.9061], ["O", 0.199, 0.0612, 0.9768], ["O", 0.5247, 0.74, 0.9491], ["O", 0.1698, 0.8195, 0.8376], ["Hf", 0.7634, 0.8596, 0.6971], ["O", 0.3966, 0.5225, 0.9454], ["O", 0.1641, 0.5897, 0.8126], ["O", 0.7612, 0.2688, 0.6493], ["O", 0.1996, 0.4198, 0.5163]]}, "structure_after_r2scan": {"lattice_angstrom": [[11.229, 0.0, 0.0], [0.0, 11.229, 0.0], [0.0, 0.0, 31.688]], "sites_fractional": [["Ge", 0.9853, 0.9801, 0.4402], ["Ge", 0.2689, 0.265, 0.4401], ["Ge", 0.9466, 0.4916, 0.4351], ["Ge", 0.255, 0.7593, 0.4331], ["Ge", 0.4784, 0.9697, 0.4513], ["Ge", 0.7461, 0.2802, 0.4447], ["Ge", 0.4853, 0.466, 0.4376], ["Ge", 0.7601, 0.8216, 0.4629], ["Ge", 0.3743, 0.1133, 0.4007], ["Ge", 0.3706, 0.6122, 0.3968], ["Ge", 0.8599, 0.1257, 0.4037], ["Ge", 0.8356, 0.6422, 0.3964], ["Si", 0.1156, 0.3814, 0.4015], ["Si", 0.1198, 0.8771, 0.3936], ["Si", 0.6271, 0.3757, 0.3921], ["Si", 0.6328, 0.8778, 0.405], ["Si", 0.2489, 0.9985, 0.3537], ["Si", 0.2419, 0.4924, 0.3541], ["Si", 0.7453, 0.9995, 0.3565], ["Si", 0.749, 0.5004, 0.3509], ["Ge", 0.9984, 0.2469, 0.3574], ["Ge", 0.9925, 0.7413, 0.3542], ["Ge", 0.4984, 0.2435, 0.3545], ["Ge", 0.5062, 0.7506, 0.3578], ["Ge", 0.1264, 0.1236, 0.3101], ["Ge", 0.3736, 0.3764, 0.3101], ["Ge", 0.1264, 0.6236, 0.3101], ["Ge", 0.3736, 0.8764, 0.3101], ["Ge", 0.6264, 0.1236, 0.3101], ["Ge", 0.8736, 0.3764, 0.3101], ["Ge", 0.6264, 0.6236, 0.3101], ["Ge", 0.8736, 0.8764, 0.3101], ["Ge", 0.0014, 0.9986, 0.2648], ["Ge", 0.2486, 0.2514, 0.2648], ["Ge", 0.0014, 0.4986, 0.2648], ["Ge", 0.2486, 0.7514, 0.2648], ["Ge", 0.5014, 0.9986, 0.2648], ["Ge", 0.7486, 0.2514, 0.2648], ["Ge", 0.5014, 0.4986, 0.2648], ["Ge", 0.7486, 0.7514, 0.2648], ["Ge", 0.3736, 0.1236, 0.2205], ["Ge", 0.3736, 0.6236, 0.2205], ["Ge", 0.8736, 0.1236, 0.2205], ["Ge", 0.8736, 0.6236, 0.2205], ["Si", 0.1264, 0.3764, 0.2205], ["Si", 0.1264, 0.8764, 0.2205], ["Si", 0.6264, 0.3764, 0.2205], ["Si", 0.6264, 0.8764, 0.2205], ["Si", 0.2486, 0.9986, 0.1772], ["Si", 0.2486, 0.4986, 0.1772], ["Si", 0.7486, 0.9986, 0.1772], ["Si", 0.7486, 0.4986, 0.1772], ["Ge", 0.0014, 0.2514, 0.1772], ["Ge", 0.0014, 0.7514, 0.1772], ["Ge", 0.5014, 0.2514, 0.1772], ["Ge", 0.5014, 0.7514, 0.1772], ["Ge", 0.1264, 0.1236, 0.1329], ["Ge", 0.3736, 0.3764, 0.1329], ["Ge", 0.1264, 0.6236, 0.1329], ["Ge", 0.3736, 0.8764, 0.1329], ["Ge", 0.6264, 0.1236, 0.1329], ["Ge", 0.8736, 0.3764, 0.1329], ["Ge", 0.6264, 0.6236, 0.1329], ["Ge", 0.8736, 0.8764, 0.1329], ["Ge", 0.9952, 0.0098, 0.0891], ["Ge", 0.2449, 0.2556, 0.0865], ["Ge", 0.0045, 0.5013, 0.086], ["Ge", 0.2481, 0.7453, 0.088], ["Ge", 0.5082, 0.9979, 0.0887], ["Ge", 0.7442, 0.2551, 0.0867], ["Ge", 0.4953, 0.5073, 0.0856], ["Ge", 0.7464, 0.7534, 0.086], ["Ge", 0.3779, 0.1215, 0.0475], ["Ge", 0.3578, 0.618, 0.0371], ["Ge", 0.8709, 0.1326, 0.0415], ["Ge", 0.8783, 0.6309, 0.042], ["Si", 0.1327, 0.3872, 0.0385], ["Si", 0.1259, 0.884, 0.0512], ["Si", 0.6293, 0.39, 0.0418], ["Si", 0.6311, 0.886, 0.0402], ["Si", 0.2692, 0.9776, 0.01], ["Si", 0.2635, 0.4718, 0.9826], ["Si", 0.7712, 0.9956, 0.9964], ["Si", 0.7779, 0.4906, 0.9984], ["Ge", 0.9833, 0.2791, 0.9981], ["Ge", 0.9847, 0.7952, 0.0045], ["Ge", 0.4842, 0.2682, 0.0045], ["Ge", 0.4757, 0.7772, 0.003], ["Hf", 0.3663, 0.4339, 0.7571], ["Hf", 0.2169, 0.3143, 0.5576], ["O", 0.1521, 0.0436, 0.7731], ["Hf", 0.8004, 0.9726, 0.824], ["Hf", 0.1333, 0.2753, 0.7483], ["O", 0.7763, 0.1228, 0.8611], ["O", 0.7005, 0.6836, 0.7241], ["O", 0.5047, 0.3897, 0.7928], ["O", 0.9707, 0.7023, 0.7248], ["O", 0.738, 0.343, 0.8941], ["O", 0.1628, 0.4724, 0.9442], ["O", 0.0047, 0.5794, 0.4762], ["O", 0.7223, 0.0737, 0.957], ["O", 0.5122, 0.2678, 0.8677], ["O", 0.6141, 0.0069, 0.8075], ["Hf", 0.6048, 0.8907, 0.5498], ["Hf", 0.4806, 0.942, 0.8437], ["O", 0.6183, 0.2643, 0.5816], ["P", 0.4704, 0.5815, 0.6634], ["P", 0.3839, 0.1901, 0.6999], ["P", 0.1544, 0.0844, 0.5131], ["O", 0.4772, 0.9701, 0.5086], ["O", 0.7859, 0.9668, 0.7548], ["O", 0.848, 0.4325, 0.7214], ["O", 0.2614, 0.6423, 0.8838], ["O", 0.7425, 0.5783, 0.864], ["O", 0.6316, 0.6245, 0.8019], ["O", 0.1978, 0.4266, 0.7312], ["O", 0.9996, 0.613, 0.6518], ["O", 0.3819, 0.2774, 0.5522], ["Hf", 0.3383, 0.8203, 0.5273], ["O", 0.3559, 0.8846, 0.6884], ["O", 0.3118, 0.2024, 0.9105], ["O", 0.8147, 0.7489, 0.658], ["O", 0.4303, 0.0959, 0.7335], ["O", 0.9362, 0.0916, 0.8075], ["O", 0.1826, 0.7581, 0.6449], ["Hf", 0.3047, 0.2164, 0.8443], ["Hf", 0.9786, 0.0077, 0.7391], ["O", 0.9746, 0.1835, 0.7184], ["Hf", 0.6777, 0.4243, 0.6073], ["O", 0.4445, 0.159, 0.6573], ["O", 0.3434, 0.0437, 0.8345], ["O", 0.9754, 0.8833, 0.7883], ["Hf", 0.8441, 0.483, 0.9079], ["O", 0.0162, 0.3132, 0.7915], ["O", 0.6333, 0.0097, 0.594], ["O", 0.9215, 0.9054, 0.8668], ["Hf", 0.0822, 0.9961, 0.8331], ["O", 0.2198, 0.7189, 0.4867], ["O", 0.3427, 0.5914, 0.6455], ["Hf", 0.1521, 0.1286, 0.9238], ["O", 0.2431, 0.6823, 0.5656], ["O", 0.7668, 0.3552, 0.8118], ["O", 0.1245, 0.1529, 0.5538], ["O", 0.2298, 0.1816, 0.4889], ["Hf", 0.8167, 0.2699, 0.7085], ["O", 0.1961, 0.7703, 0.7643], ["O", 0.8992, 0.9404, 0.6869], ["Hf", 0.8426, 0.594, 0.6977], ["O", 0.5531, 0.4909, 0.4876], ["O", 0.4317, 0.7749, 0.8606], ["O", 0.3681, 0.8513, 0.4574], ["Hf", 0.5313, 0.3315, 0.5269], ["Hf", 0.4121, 0.3595, 0.9163], ["Hf", 0.1504, 0.5916, 0.6155], ["O", 0.6493, 0.2515, 0.4878], ["O", 0.3448, 0.3396, 0.9824], ["O", 0.4037, 0.839, 0.7838], ["Hf", 0.0318, 0.7114, 0.7841], ["O", 0.5538, 0.0224, 0.8914], ["Hf", 0.1349, 0.5048, 0.88], ["O", 0.9845, 0.6199, 0.8941], ["O", 0.3956, 0.346, 0.462], ["O", 0.2225, 0.9702, 0.521], ["O", 0.6943, 0.2024, 0.7434], ["O", 0.7164, 0.9191, 0.5045], ["O", 0.0202, 0.2201, 0.9479], ["O", 0.9159, 0.8512, 0.4608], ["Hf", 0.5323, 0.7056, 0.755], ["O", 0.5801, 0.8677, 0.7341], ["O", 0.3871, 0.6014, 0.7856], ["O", 0.7705, 0.5216, 0.5629], ["Hf", 0.8984, 0.2698, 0.8352], ["P", 0.7436, 0.6685, 0.8267], ["Hf", 0.2877, 0.7121, 0.8205], ["Hf", 0.6063, 0.0519, 0.7459], ["O", 0.1116, 0.921, 0.7061], ["O", 0.0638, 0.7741, 0.9573], ["O", 0.4259, 0.3153, 0.7117], ["O", 0.4014, 0.8753, 0.5851], ["O", 0.9795, 0.3902, 0.8762], ["O", 0.8703, 0.8953, 0.9831], ["O", 0.4616, 0.5739, 0.7129], ["Hf", 0.6381, 0.6127, 0.5293], ["O", 0.7348, 0.6781, 0.4831], ["O", 0.0403, 0.0596, 0.4876], ["O", 0.7868, 0.5303, 0.6416], ["O", 0.3601, 0.8834, 0.9887], ["O", 0.5514, 0.4771, 0.5649], ["O", 0.2789, 0.3918, 0.8687], ["Hf", 0.6133, 0.4048, 0.8396], ["O", 0.019, 0.5921, 0.57], ["O", 0.7059, 0.7446, 0.5714], ["O", 0.5121, 0.4996, 0.8843], ["O", 0.5019, 0.7373, 0.5274], ["Hf", 0.6111, 0.1404, 0.6314], ["Hf", 0.1239, 0.5929, 0.5186], ["Hf", 0.2664, 0.9217, 0.7403], ["O", 0.1198, 0.9697, 0.8979], ["O", 0.8786, 0.3961, 0.9769], ["Hf", 0.012, 0.8048, 0.6635], ["O", 0.1857, 0.4194, 0.6054], ["O", 0.6587, 0.0256, 0.6815], ["O", 0.5197, 0.7067, 0.653], ["Hf", 0.8589, 0.6637, 0.5988], ["O", 0.5444, 0.4778, 0.6487], ["O", 0.8616, 0.6557, 0.8036], ["Hf", 0.4353, 0.6466, 0.9072], ["Hf", 0.0361, 0.7985, 0.8974], ["O", 0.5395, 0.2595, 0.9503], ["O", 0.2821, 0.285, 0.7861], ["O", 0.2489, 0.1777, 0.7008], ["Hf", 0.3548, 0.7921, 0.6371], ["O", 0.8612, 0.3787, 0.4622], ["O", 0.9667, 0.8082, 0.6038], ["O", 0.7425, 0.5546, 0.9543], ["O", 0.7193, 0.7993, 0.8375], ["O", 0.1346, 0.1649, 0.8556], ["Hf", 0.6512, 0.1604, 0.9072], ["O", 0.1969, 0.0554, 0.9764], ["O", 0.5149, 0.7368, 0.9508], ["O", 0.1349, 0.8143, 0.8411], ["Hf", 0.7369, 0.8635, 0.6986], ["O", 0.3755, 0.523, 0.9488], ["O", 0.1349, 0.5897, 0.818], ["O", 0.734, 0.2698, 0.6519], ["O", 0.189, 0.4329, 0.5142]]}, "definitions": "The barrier for holes is the channel's valence edge less the insulator's, and that for electrons is the insulator's conduction edge less the channel's. By our own rule, the glass's valence edge passes over one filled level for every 20 anions, which in oxides usually puts it 0.2 to 0.7 eV under the highest, and with nitrogen can put it further. Its conduction edge passes over up to as many empty levels that are spread over fewer than ten atoms.", "run_times": ["r²SCAN and HSE06 on the channel's crystal in our DFT code (8 atoms): 227 s on 16 vCPUs (AMD EPYC).", "melt, quench and vibrations of the glass with PET-MAD, 6 runs (110 atoms): 2,249 to 2,726 s each on 4 vCPUs (AMD EPYC).", "r²SCAN relaxation of the glass in our DFT code, 6 runs (110 atoms): 255 to 842 s each on 16 vCPUs (AMD EPYC).", "levels of the glass in our DFT code, once with HSE06 and twice with dielectric-dependent PBE0, 6 runs (110 atoms): 584 to 987 s each on 16 vCPUs (AMD EPYC, Intel Xeon).", "melt and quench of the insulator on the channel with PET-MAD, 10 runs (226 atoms): 733 to 3,907 s each on 16 vCPUs (AMD EPYC, Intel Xeon).", "r²SCAN relaxation of the stack in our DFT code, 10 runs (226 atoms): 285 to 1,036 s each on 16 vCPUs (AMD EPYC, Intel Xeon)."]}